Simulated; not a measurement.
{"formula": "Cs2AgInCl6", "space_group": "Fm-3m", "property": "an insulator's gap by self-consistent GW, with excitons in the screening", "method": {"name": "QSGW with the vertex, starting from the crystal as relaxed in r²SCAN+rVV10", "program": "VASP 6.6.1; our DFT code", "as_run": ["QSGW with the vertex, by VASP on top of our DFT code's G₀W₀, on the structure that r²SCAN+rVV10 relaxed in our DFT code, without spin–orbit coupling or phonons. Starting from HSE06, the levels and orbitals are iterated in both G and the screening, first plainly and then with the attraction between electrons and holes in the screening."], "by_quantity": ["band gap, least direct gap: QSGW with the vertex"], "in_general": "Quasiparticle self-consistent GW, with a vertex that adds the attraction between electrons and holes to its screening, and so removes most of plain QSGW's excess. A like method missed measured gaps by 0.3 eV on average over 101 crystals (Großmann and colleagues, 2025). Spin–orbit coupling and phonons, which both narrow gaps, are left out. Our DFT code calculates the first step and VASP the further cycles. Our own scripts extrapolate the first step in plane waves and k-points, add the cycles' change, corrected for their coarse mesh, and interpolate onto denser bands.", "caveats": ["The vertex's step is from 8 k-points, with 42 filled bands and 29 empty ones. The numerical error is about ±0.30 eV, its largest part from the vertex's bands and cycles."]}, "notes": ["QSGW with the vertex, by VASP on top of our DFT code's G₀W₀, on the structure that r²SCAN+rVV10 relaxed in our DFT code, without spin–orbit coupling or phonons. Starting from HSE06, the levels and orbitals are iterated in both G and the screening, first plainly and then with the attraction between electrons and holes in the screening.", "The attraction between electrons and holes makes the electrons screen more strongly, and that is what narrows the gap."], "values": {"band_gap_by_QSGW_with_the_vertex_in_eV": 3.79, "least_direct_gap_by_QSGW_with_the_vertex_in_eV": 3.79}, "structure": {"cell": {"a": 10.423}, "sites": [["Cs", "8c", 0.25, 0.25, 0.25], ["Ag", "4a", 0, 0, 0], ["In", "4b", 0.5, 0.5, 0.5], ["Cl", "24e", 0.2576, 0, 0]], "relaxed_in": "r²SCAN+rVV10", "starting_structure": "a measured one from the Crystallography Open Database"}, "notes_on_the_results": {"notes": ["Band gap by QSGW with the vertex: 3.79 eV, direct, at Γ. Other k-points, in another valley or along a flat band, lie so near an edge in energy that whether the gap is direct is too close to tell. Taken at face value, the valence band is 0.01 eV lower at X than at Γ.", "Between the two edge states HSE06 gives a gap of 2.37 eV, one step of GW from it gives 3.41, QSGW gives 4.19 and QSGW with the vertex gives 3.79.", "Spin–orbit coupling changes r²SCAN's gap by under 0.02 eV, which isn't included."], "on_the_method": {"uncertainty_of_the_calculation": {"band gap": "0.3 eV"}}}, "run_times": {"this_calculation": ["Our DFT code, G₀W₀@HSE06 quasiparticle energies with their ground state, 2 runs (10 atoms, 689 bands, 100 eV screening cutoff): 49 s (16 k-points) and 51 s (2×2×2 k-mesh) on 4 vCPUs (Intel Xeon).", "Our DFT code, G₀W₀@r²SCAN quasiparticle energies with their ground state, 3 runs (10 atoms, 4 k-points): from 11 s (689 bands, 100 eV screening cutoff) to 47 s (1,413 bands, 165 eV screening cutoff) on 4 vCPUs (Intel Xeon), summing to 90 s.", "Our DFT code, G₀W₀@r²SCAN quasiparticle energies with their ground state (10 atoms, 4 k-points, 2,745 bands, 260 eV screening cutoff): 52 s on 16 vCPUs (Intel Xeon).", "Our DFT code, r²SCAN+rVV10 single point with band energies (10 atoms, 3×3×3 k-mesh, bands at 1 k-point): 13 s on 4 vCPUs (AMD EPYC).", "Our DFT code, r²SCAN single point, 2 runs (10 atoms): 6 s (3×3×3 k-mesh) and 8 s (5×5×5 k-mesh) on 4 vCPUs (Intel Xeon).", "Our DFT code, r²SCAN single point with band energies, 2 runs (10 atoms, 3×3×3 k-mesh): 5 s (bands at 2 k-points) and 8 s (bands at 20 k-points) on 4 vCPUs.", "Our DFT code, r²SCAN+SOC single point with band energies (10 atoms, 3×3×3 k-mesh, with a search for the band edges over many further k-points): 10 s on 16 vCPUs (Intel Xeon)."]}}